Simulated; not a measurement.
{"formula": "Pd5Pt3", "space_group": "R-3m", "property": "magnetic moments under pressure", "method": {"name": "r²SCAN, from cells of slightly less and more volume with the shape and atoms relaxed, at 0 K", "program": "dft", "known_error": "In our tests of r²SCAN on three strongly magnetic metals, the net moment's fall with pressure was within 12% of the measured one in two of them, but three times too small in YFe₂, and in 29 crystals whose d ln m/d ln V was 1 or more, another meta-GGA found no magnetic order in half, and typically differed by a factor of two in the rest."}, "notes": ["The values leave out spin–orbit coupling."], "caution": "Some of these results are doubtful; see the notes after them.", "values": {"log_moment_slope_with_log_volume": null, "hydrostatic_bulk_modulus_GPa": 203}, "structure": {"cell": {"a": 5.535, "c": 13.616}, "sites": [["Pd", "3a", 0, 0, 0], ["Pd", "3b", 0, 0, 0.5], ["Pd", "9d", 0.5, 0, 0.5], ["Pt", "9e", 0.5, 0, 0]], "relaxed_in": "r²SCAN", "starting_structure": "a calculated one from the Alexandria database"}, "ground_state": {"method": "r²SCAN", "program": "dft", "energy_above_hull_meV_per_atom": 0, "magnetic_order": "ferromagnetic", "kind_of_order_is_decided_in_this_method": false}, "notes_on_the_results": {"notes": ["With 2% less and more volume (steps of 0.02 in ln V), and the shape and atoms relaxed, in the same magnetic order, the pressure changes by +4.23 and −3.90 GPa, which is a bulk modulus of 203 GPa. Each 1% of volume changes a by 0.30% and c by 0.40%.", "The integral of the spin density's size, which is 0.29 μB per atom, changes by −55.67% when squeezed and by +25.39% when stretched. Those make no single slope, as where the spin state changes. The squeezed side alone gives a d ln m/d ln V of 27.84 and the stretched side 12.69, and neither counts as a result.", "The remaining notes are on the crystal's structure and ground state.", "The magnetic order is undecided, since the lowest states are too close to rank with confidence. DFT often gives a metal weak moments that the real one lacks, so this one's may not be real.", "Spin–orbit coupling takes the ground state's largest spin moment from 0.38 to 0.23 μB."]}, "run_times": {"this_property": ["r²SCAN relaxation in a fixed cell, 9 runs (8 atoms, 9×9×9 k-mesh, spin-polarised, 1 step): 13 to 23 s each on 16 vCPUs, summing to 2.6 min."]}}